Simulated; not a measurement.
{"formula": "LaN", "space_group": "Pmmn", "property": "relaxed structure and formation energy", "method": {"name": "r²SCAN", "program": "dft", "known_error": "On compounds other than oxides and halides in our tests, it missed measured formation enthalpies by 0.06 eV per atom and volumes by 1.6% on average. Its competing phases and elements may have used any of our builds. Put on one zero, their energies agreed within 0.13 meV per atom in nine of ten, but about one magnetic run in fifty ended in another state."}, "notes": ["A learned potential took the relaxation's first steps, and DFT finished it. No distortion of lower symmetry was looked for, except any that an order of spins or orbitals brings, so the crystal may be unstable against one.", "The hull is built from a list of measured and predicted phases of these elements, in the same method. Most of those were relaxed by a learned potential and then loosely by DFT, which in a few left the potential's cell as it was.", "The formation energy is relative to double hcp La and N₂ molecules.", "A real form can lie above another if it is made at high pressure or temperature. DFT can also misrank two forms, as r²SCAN puts rutile above anatase, and hcp Co above bcc."], "caution": "Some of these results are doubtful; see the notes after them.", "values": {"formation_energy_eV_per_atom": -1.52, "energy_above_hull_meV_per_atom": 11, "cohesive_energy_eV_per_atom": 5.88, "band_gap_eV": 0.33, "gap_is_direct": false, "least_direct_gap_eV": 0.38, "density_g_per_cm3": 6.79, "volume_Å3_per_atom": 18.7, "magnetic_order": "none", "dimensions_of_bonding": 3, "is_polar": false, "nearest_neighbours_Å": {"La–N": 2.56}, "neighbours": {"La": "6 N (2 at 2.56, 2 at 2.65 and 2 at 2.76 Å) and 12 La (4 at 3.73, 4 at 3.76 and 4 at 3.77 Å) [LaN₆ octahedron, angles 86 to 95°]", "N": "6 La (2 at 2.56, 2 at 2.65 and 2 at 2.76 Å)"}, "lowest_mixture_of_other_formulas": [{"formula": "La6N5", "space_group": "C2/m", "share_of_atoms": 0.786, "formation_energy_eV_per_atom": -1.408, "structure_is_from": "Alexandria"}, {"formula": "LaN2", "space_group": "C2/c", "share_of_atoms": 0.214, "formation_energy_eV_per_atom": -1.047, "structure_is_from": "OQMD"}], "energy_above_that_mixture_meV_per_atom": -190}, "measured": ["Measured at an unlisted temperature, in space group Fm-3m: a = 5.290 Å (Monatshefte für Chemie 111, 1185, 1980; COD 1537959). The relaxed volume is 1.0% larger. The relaxed crystal is less symmetric than the measured one: its cell's shape differs by strains of up to 0.3%, and its atoms are displaced by up to 0.12 Å. The measured crystal has half as many atoms in its primitive cell.", "The measured enthalpy of formation is −1.572 eV per atom, at 298 K, for the crystal whose published structure has space group Fm-3m (quoted by Friedrich and Curtarolo, arXiv:2310.18187, 2023).", "The measured bulk modulus is 135 GPa, at 300 K, by high-pressure x-ray diffraction, on a powder, for the crystal whose published structure has space group Fm-3m (Schneider et al., Journal of Applied Physics, 2012).", "A measured enthalpy of formation is usually for about 298 K, and from the elements in their standard states. It includes zero-point motion and the heat that the compound and its elements take up from 0 K, which a calculated formation energy leaves out.", "A measured gap includes the effects of vibrations and of spin–orbit coupling, which usually narrow it, and an optical one is lower again by the exciton's binding. Where the gap is indirect, a value that isn't said to be direct or indirect may be the lowest direct gap.", "Measured on LaN (Fm-3m): cohesive energy 1205 kJ/mol, or 6.244 eV per atom (heats of formation).", "Measured on LaN (Fm-3m): cohesive energy 1205 kJ/mol (heats of formation).", "Measured on LaN (Fm-3m): density 6.9 g/cm³ (X-ray density).", "Measured on LaN (Fm-3m): density 6.73 g/cm³.", "Measured on LaN (Fm-3m): formation enthalpy -316.9 kJ/mol (powder, 298 K, oxide melt solution calorimetry).", "Measured on LaN (Fm-3m): formation enthalpy -301.7 kJ/mol (298 K).", "Measured on LaN (cubic, Fm-3m): formation enthalpy -299.2 kJ/mol, or -1.551 eV/atom (298 K).", "Measured on LaN (Fm-3m): volume 18.62 Å³/atom (diffraction).", "Measured on LaN (Fm-3m): volume 18.50 Å³/atom (diffraction)."], "structure": {"origin_choice": 2, "cell": {"a": 3.761, "b": 5.29, "c": 3.759}, "sites": [["La", "2a", 0.25, 0.25, 0.2437], ["N", "2b", 0.25, 0.75, 0.2181]], "relaxed_in": "r²SCAN", "before_relaxation": {"source": "a calculated one from the Alexandria database", "space_group": "Pmmn", "origin_choice": 2, "cell": {"a": 3.773, "b": 5.274, "c": 3.77}, "sites": [["La", "2a", 0.25, 0.25, 0.2423], ["N", "2b", 0.25, 0.75, 0.2069]]}}, "notes_on_the_results": {"notes": ["With a gap as narrow as this crystal's, r²SCAN can put the wrong valley lowest, as it does in Ge.", "Through its 6 N, La shares edges with 12 La, and corners with 6 La (La–N–La 176°).", "The crystal lies 11 meV per atom above another structure of this formula, one from our own calculations in space group I4mm. That structure has a formation energy of −1.531 eV per atom and 18.8 Å³ per atom, and is listed with 2 atoms in its primitive cell. On its own mesh of k-points, that structure's gap is 0.2 eV in r²SCAN (a full calculation, which looks between those k-points, may find it up to 1 eV narrower, or closed).", "Another structure of this formula, a measured one (COD 1537959) in space group Fm-3m, lies 1 meV per atom above the crystal, which counts as a tie, and has nearly the same volume.", "No moments survive from a start with parallel spins.", "The band gap is indirect, from the zone-boundary point k = (0.5, 0, 0.5) to a point near k = (0.42, 0, 0.5). At their nearest, the two edges' k-points lie 0.13 Å⁻¹ apart. The least direct gap lies at a point near k = (0.45, 0, 0.49). Here k is in the reciprocal axes of the conventional cell.", "In r²SCAN, a gap as narrow as this crystal's is often half the real one, or less."]}, "run_times": {"relaxation_and_ground_state": ["The learned potential PET-MAD, first guess at the structure, which DFT may not use (4 atoms): 14 s on 4 vCPUs (AMD EPYC).", "r²SCAN single point, 2 runs (4 atoms): 6 s (108 k-points, spin-polarised) and 6 s (512 k-points) on 4 vCPUs (AMD EPYC).", "r²SCAN relaxation, 2 runs (4 atoms): 14 s (240 k-points, 10 steps) and 16 s (490 k-points, 6 steps) on 4 vCPUs (AMD EPYC).", "r²SCAN single point with band energies, 5 runs (4 atoms, 280 k-points): from 6 s (bands at 25 k-points) to 9 s (bands at 265 k-points) on 4 vCPUs (AMD EPYC), summing to 38 s.", "Together these used 6.3 vCPU-minutes."]}}